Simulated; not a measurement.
{"formula": "Al2Te5", "space_group": "C2/m", "property": "self-trapping of a carrier as a small polaron", "of": {"carrier": "electron"}, "method": {"name": "r²SCAN+rVV10 supercell at one k-point, searched from several distortions in PBEsol, with the carrier's self-interaction avoided by taking its energy from an orbital of the distorted, neutral cell and its forces from a run with a twentieth of it", "program": "VASP 6.6.1, with our DFT code for the permittivities", "known_error": "In 34 cases in oxides and halides, of which only three were free holes, it agreed with measurement on whether a carrier traps itself."}, "notes": ["A starting distortion around a single atom was calculated for Al, and for no other element.", "The values leave out spin–orbit coupling.", "The remaining notes are on the crystal's structure and ground state.", "Without spin–orbit coupling, a narrow gap in r²SCAN+rVV10 of a compound of Sb, Te, Hg or Tl can be too wide as well as too narrow."], "values": {"trapping_energy_eV": 0.0}, "structure": {"cell": {"a": 13.705, "b": 4.168, "c": 9.945, "beta": 126.79}, "sites": [["Al", "4i", 0.3726, 0, 0.5972], ["Te", "2a", 0, 0, 0], ["Te", "4i", 0.182, 0, 0.607], ["Te", "4i", 0.4116, 0, 0.1242]], "relaxed_in": "r²SCAN+rVV10", "starting_structure": "a calculated one from the Materials Project"}, "ground_state": {"method": "r²SCAN+rVV10", "program": "our DFT code", "energy_above_hull_meV_per_atom": 0, "magnetic_order": "none"}, "notes_on_the_results": {"notes": ["The supercell has 49 atoms, and its images lie 9.9 Å apart. In that cell, at one mean-value k-point, away from Γ, VASP relaxed two starting distortions with PBEsol, in which none bound the electron, and then the likeliest of them with r²SCAN+rVV10. In r²SCAN+rVV10, at that k-point, the undistorted cell's lowest empty orbital is 51% on Te and 49% on Al, counting only what lies within spheres about the atoms, which would miss much of it if it is s-like.", "No self-trapped electron was found. From the likeliest starting structure it spread too far to count as localised in both functionals, even when the forces that it exerts on the atoms were artificially increased. So the trapping energy is given as 0. A large polaron, wider than the cell, isn't ruled out."]}, "run_times": {"this_property": ["Our DFT code, r²SCAN single point, 2 runs (7 atoms): 9 s (48 k-points) and 14 s (180 k-points) on 4 vCPUs (AMD EPYC).", "Our DFT code, r²SCAN single point with band energies, 3 runs (7 atoms, 48 k-points): from 9 s (bands at 10 k-points) to 16 s (bands at 61 k-points) on 4 vCPUs (AMD EPYC), summing to 40 s.", "Our DFT code, r²SCAN DFPT Γ-point phonons, permittivity and Born charges with their ground state (7 atoms, 81 k-points, 192-point k-mesh for the density and further k-points of its own for the field's response): 77 s on 16 vCPUs (AMD EPYC)."]}}